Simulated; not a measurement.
{"formula": "CsHgIBr2", "space_group": "P2_1/m", "property": "orbital make-up of the electronic states", "method": {"name": "r²SCAN+rVV10, with Löwdin's projections of the states", "program": "our DFT code", "known_error": "In our tests on 61 crystals, our DFT code and VASP agreed within 0.05 eV on a centre and 1 point on a share nine times in ten, but another choice of orbitals often changes a share by 10 to 60% of itself, and typically moves a centre by 0.1 eV, or by 0.3 for an early metal's d and 0.7 for a metal's p."}, "notes": ["Our DFT code projects the states on free atoms' orbitals, made orthogonal by Löwdin's method, and our own script averages over energy, so counts and shares are approximate.", "A shell's centre is the mean energy of the middle 80% of its filled states, over all its element's atoms, and its marks are the means around their 10% and 90% points. Its count includes its share of the bonds, so a formally empty shell has one too.", "Energies are from the valence-band top, and states are counted down to −17 eV. A shell may have gaps between its marks, so its centre is a mean and needn't be a level. Weight in a distant band can pull a mark far out, and the centre too.", "The shares of the highest filled and the lowest empty state are means over any states that are degenerate with them. Those within 0.3 eV can differ, since a flatter band nearby can outweigh that state.", "The empty d shell of Cs isn't projected on, so the other atoms' shares take in part of that weight.", "These states are calculated without spin–orbit coupling, which would split Br 4p, Cs 5p, Hg 5d and I 5p.", "The remaining notes are on the crystal's structure and ground state.", "The gap of a halide in r²SCAN+rVV10 is typically 25 to 35% too narrow, by our tests.", "With spin–orbit coupling a gap in r²SCAN+rVV10 is usually too narrow, so it needn't be nearer the real one than the gap without."], "caution": "Some of these results are doubtful; see the notes after them.", "values": {"filled_shells": {"Cs 5p": {"electrons_per_atom": 6.0, "centre_eV": -6.97, "lower_mark_eV": -7.0, "upper_mark_eV": -6.8}, "Hg 5d": {"electrons_per_atom": 10.0, "centre_eV": -5.8, "lower_mark_eV": -6.1, "upper_mark_eV": -4.9}, "I 5p": {"electrons_per_atom": 5.4, "centre_eV": -1.05, "lower_mark_eV": -3.2, "upper_mark_eV": -0.3}, "Br 4p": {"electrons_per_atom": 5.6, "centre_eV": -1.22, "lower_mark_eV": -3.3, "upper_mark_eV": -0.3}}, "shares_within_0.3_eV_of_the_valence_band_top_percent": {"Br 4p": 58, "I 5p": 36, "Hg 5d": 5, "the rest": 2}, "shares_within_0.3_eV_of_the_conduction_band_bottom_percent": {"I 5p": 20, "Br 4p": 20, "Hg 5d": 2, "the rest": 58}, "shares_of_the_highest_filled_state_percent": {"Br 4p": 51, "I 5p": 43, "Hg 5d": 5, "the rest": 1}, "shares_of_the_lowest_empty_state_percent": {"I 5p": 19, "Br 4p": 17, "Hg 5d": 2, "the rest": 62}}, "structure": {"cell": {"a": 7.879, "b": 6.153, "c": 7.676, "beta": 92.01}, "sites": [["Cs", "2e", 0.2204, 0.25, 0.2405], ["Hg", "2e", 0.4248, 0.25, 0.7529], ["I", "2e", 0.0862, 0.25, 0.733], ["Br", "2e", 0.6462, 0.25, 0.0161], ["Br", "2e", 0.643, 0.25, 0.5032]], "relaxed_in": "r²SCAN+rVV10", "starting_structure": "a calculated one from the Alexandria database"}, "ground_state": {"method": "r²SCAN+rVV10", "program": "our DFT code", "energy_above_hull_meV_per_atom": 13, "magnetic_order": "none"}, "notes_on_the_results": {"notes": ["The highest energy at which Cs 5p holds most of the states is −6.88 eV, and the next band begins 0.75 eV above that.", "The rest of the states lies in shells that aren't named, such as most elements' outer s, or in no orbital, as between the atoms. At the conduction-band bottom it is so large that the named shells are a poor description. Most metals' empty p shells aren't projected on, so their neighbours' counts and shares take in part of that weight.", "The remaining notes are on the crystal's structure and ground state.", "The crystal's relaxation moved far from the starting structure."]}, "run_times": {"this_property": ["Our DFT code, r²SCAN+rVV10 single point with density of states (10 atoms, 4×4×4 k-mesh, 504-point k-mesh for the density of states): 27 s on 16 vCPUs (Intel Xeon)."]}}